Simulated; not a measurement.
{"material": "amorphous SiO₂/largely crystalline HfO₂ with an oxide layer of 75% Be and 25% Ta", "family": "dipole layers between amorphous silica and largely crystalline hafnia", "design": {"dopant": "Be", "codopant": "Ta", "share": 25}, "added_cations_1e14_per_cm2": {"Be": 5.44, "Ta": 1.81}, "method": "Learned potentials made this structure. NEP89 quenched the two films, and PET-MAD relaxed them, and then, with every mass set to 25 u, melted the middle of the stack at 5000 K, held it at 3200 K for 4.5 ps, cooled it to 1400 K in 9 ps and then to 100 K, and relaxed it. r²SCAN at 500 eV (PAW, Γ point, dipole correction) then relaxed it for up to 12 steps, towards 0.12 eV/Å. Atoms tagged 0 stayed where the potentials put them, and those tagged 2 moved as one body. The undoped stacks' and crystalline oxides' values were calculated beforehand in the DFT code, with the same PAW files. A threshold shift is the vacuum step of a blank, which is the same stack with a layer of HfO₂, less this stack's.", "check_against_measurements": "This method missed its check: for six elements, differences between mean shifts were 0.32 V off, where 0.25 was allowed and predicting no change gives 0.44. That supports a large change's direction, and not its size. The other quantities are unchecked. No measured shift was compared for Be.", "limits": "There is no silicon channel, gate metal or fixed charge, and the layer was put at the interface by hand. The potentials have no explicit long-range electrostatics. PET-MAD's energies favour large dipoles more than r²SCAN's do, so it probably exaggerates differences between layers. The slab's free faces can set its gap. The melt's height is fixed by an assumed volume for each oxide, which the added thickness mostly repeats.", "note": "This is one small glass. Its step scatters from glass to glass by 0.6 to 1.2 V, depending on the layer, so only the mean of many is a prediction. A state's shares are as the DFT code divides it among the atoms, and another division would give other shares.", "zero_of_the_shifts": "The blank only adds HfO₂ to HfO₂, which should shift nothing, yet its vacuum step lies 0.26 ± 0.05 V from that of the stack with no layer, for an unknown cause. So the zero of these shifts is unsure by about that much, and those from the blank were mostly more negative than the measured ones.", "threshold_shift_of_all_cells_V": {"mean": 0.172, "standard_error": 0.075, "cells": 128, "mean_from_the_stack_with_no_layer": 0.437}, "r2SCAN": {"vacuum_step_hafnia_less_silica_eV": -1.913, "slab_gap_eV": 4.307, "highest_filled_state_shares": {"O": 0.92, "Si": 0.0, "Hf": 0.05, "Be": 0.02, "Ta": 0.0}, "lowest_empty_state_shares": {"O": 0.36, "Si": 0.02, "Hf": 0.09, "Be": 0.01, "Ta": 0.53}, "threshold_shift_V": 0.886, "largest_force_left_eV_per_angstrom": 0.074, "dopants": {"Be": {"effective_coordination_number": 3.05, "oxygen_bond_angstrom": 1.556, "share_of_its_oxygens_on_Si": 0.18, "share_of_its_oxygens_on_Hf": 0.82}, "Ta": {"effective_coordination_number": 5.06, "oxygen_bond_angstrom": 1.95, "share_of_its_oxygens_on_Si": 0.4, "share_of_its_oxygens_on_Hf": 0.5}}, "Si_O_Si_bridges": 44, "oxygens_on_one_Si": 8, "O_O_bonds": 0}, "structure_from_the_learned_potentials": {"cell_angstrom": [10.5, 10.5, 28.0], "elements": "O Si O Si O O O O O O Si O Si O O O O Si O Si O O O Si O O Si O O O O Si Si Si O O Si O Si O O O O O O O Si Si Si O Si O Si Si O Si O O O O Si O Si Si O O O O O O Si O O Hf O O O O O O O Hf O O Hf O O Hf Hf Hf Hf O O O O O Hf O O O O O Hf O Hf Hf Hf O Hf O Hf Hf O O O Hf O Hf Hf O O O O Hf O O O O O O Hf O O Hf O O Hf O O Hf Hf O O O Be O Ta Be O O Be Be O Be O O O O Be O Ta O O", "tags": "1000110001011011010110111001100111110001110011100010011110000100000001001121121222111222111222112121122121211221121121122122122221122211211222111111111111111111111", "positions_angstrom": [[1.173, 3.797, 9.725], [8.499, 0.38, 6.383], [6.005, 5.307, 7.975], [9.253, 5.872, 6.918], [7.57, 3.442, 14.286], [6.848, 3.46, 9.98], [2.183, 1.842, 8.164], [8.112, 10.235, 7.826], [0.698, 2.908, 6.244], [6.014, 9.142, 9.309], [9.8, 2.844, 7.091], [9.49, 5.906, 10.621], [0.975, 2.228, 9.274], [5.594, 0.103, 7.357], [9.572, 0.181, 16.881], [6.96, 1.454, 12.192], [1.512, 9.627, 7.832], [6.189, 8.311, 10.669], [10.091, 1.973, 8.427], [9.048, 7.235, 9.786], [4.404, 4.143, 9.732], [7.318, 10.379, 5.371], [6.983, 0.99, 9.616], [1.84, 4.632, 10.955], [5.977, 9.301, 11.972], [7.854, 5.862, 6.086], [1.434, 7.113, 6.069], [9.59, 10.338, 12.071], [2.864, 8.369, 9.79], [1.994, 0.681, 5.803], [9.397, 4.352, 7.457], [10.411, 8.919, 11.732], [10.405, 1.255, 12.102], [9.125, 3.565, 13.76], [10.036, 7.551, 12.595], [5.066, 7.144, 10.616], [5.011, 2.874, 6.168], [5.503, 6.865, 5.868], [4.252, 7.87, 5.876], [7.631, 7.612, 10.489], [1.399, 9.354, 12.042], [0.722, 1.436, 10.681], [9.069, 6.907, 8.182], [4.816, 9.271, 5.16], [10.065, 8.456, 10.184], [2.649, 5.925, 10.451], [4.351, 3.495, 11.221], [2.5, 8.381, 8.224], [2.096, 2.129, 6.559], [8.59, 2.023, 6.361], [3.452, 7.278, 10.855], [5.71, 4.23, 5.587], [5.738, 3.947, 8.852], [9.988, 5.975, 12.174], [4.917, 1.971, 10.999], [6.581, 2.018, 10.739], [0.885, 5.142, 12.148], [1.685, 7.072, 7.688], [0.053, 6.23, 5.95], [9.991, 10.393, 6.077], [1.025, 9.971, 6.302], [2.83, 3.559, 11.712], [6.66, 10.376, 8.539], [6.28, 5.552, 6.374], [3.852, 8.416, 7.343], [5.303, 1.534, 5.286], [3.381, 3.003, 6.134], [5.571, 2.79, 7.713], [1.128, 8.597, 5.474], [9.484, 2.53, 12.527], [5.718, 0.02, 5.734], [2.946, 6.941, 5.383], [2.55, 4.954, 16.894], [8.472, 8.994, 17.157], [6.446, 9.125, 21.02], [5.594, 7.92, 15.367], [10.152, 5.402, 16.97], [6.443, 3.878, 21.022], [3.361, 0.181, 16.827], [8.196, 3.552, 22.832], [8.195, 8.803, 22.833], [4.693, 4.992, 21.315], [3.124, 7.996, 15.462], [1.17, 10.285, 19.09], [10.034, 1.111, 18.5], [9.944, 9.126, 21.017], [1.202, 1.11, 22.78], [8.194, 10.241, 21.307], [0.733, 3.79, 16.826], [2.908, 1.043, 18.658], [4.298, 1.608, 15.643], [9.947, 1.151, 20.826], [4.696, 1.11, 22.779], [2.942, 3.879, 21.022], [5.132, 10.45, 14.704], [4.824, 3.695, 15.837], [4.696, 10.24, 21.308], [4.654, 10.47, 19.193], [1.193, 3.55, 22.84], [5.846, 1.66, 16.867], [2.374, 2.833, 15.328], [6.445, 6.402, 20.83], [2.944, 7.656, 22.412], [8.27, 5.063, 19.205], [2.944, 2.403, 22.407], [4.179, 7.061, 14.153], [9.945, 2.405, 22.408], [1.302, 2.137, 17.981], [4.414, 8.839, 16.735], [1.19, 8.803, 22.834], [1.194, 4.99, 21.314], [9.861, 6.388, 18.627], [8.067, 7.578, 18.617], [2.947, 1.156, 20.82], [6.482, 9.593, 17.341], [2.976, 6.211, 18.532], [4.69, 3.55, 22.836], [5.55, 3.624, 17.772], [6.456, 6.459, 18.694], [9.948, 3.875, 21.021], [8.188, 1.113, 22.777], [1.182, 5.447, 19.181], [1.201, 6.362, 22.784], [1.193, 10.242, 21.307], [3.777, 5.134, 14.317], [2.949, 6.406, 20.827], [2.943, 9.13, 21.025], [9.944, 6.402, 20.83], [8.196, 6.362, 22.785], [9.548, 3.002, 17.903], [6.443, 0.703, 18.585], [6.443, 1.152, 20.821], [4.696, 8.8, 22.833], [6.446, 7.654, 22.412], [1.126, 1.244, 13.257], [8.279, 0.034, 19.153], [9.945, 7.658, 22.409], [4.743, 5.075, 19.16], [10.338, 8.231, 17.967], [6.443, 2.405, 22.405], [8.196, 4.992, 21.312], [4.695, 6.359, 22.789], [8.184, 7.811, 15.682], [3.886, 2.648, 18.266], [8.319, 3.658, 18.507], [6.576, 5.24, 17.186], [5.768, 4.179, 14.077], [1.228, 2.405, 14.348], [3.38, 7.563, 12.431], [6.324, 5.969, 14.199], [1.178, 8.861, 18.31], [6.931, 7.183, 15.135], [5.37, 4.282, 12.222], [3.261, 4.315, 15.578], [4.812, 7.401, 18.101], [7.1, 2.733, 18.68], [3.568, 0.259, 12.509], [2.458, 8.067, 18.12], [2.095, 0.02, 12.633], [9.139, 5.106, 13.242], [5.327, 0.442, 12.893], [4.96, 2.268, 13.801], [10.394, 3.24, 14.84]]}, "structure_after_r2SCAN": {"cell_angstrom": [10.5, 10.5, 28.0], "elements": "O Si O Si O O O O O O Si O Si O O O O Si O Si O O O Si O O Si O O O O Si Si Si O O Si O Si O O O O O O O Si Si Si O Si O Si Si O Si O O O O Si O Si Si O O O O O O Si O O Hf O O O O O O O Hf O O Hf O O Hf Hf Hf Hf O O O O O Hf O O O O O Hf O Hf Hf Hf O Hf O Hf Hf O O O Hf O Hf Hf O O O O Hf O O O O O O Hf O O Hf O O Hf O O Hf Hf O O O Be O Ta Be O O Be Be O Be O O O O Be O Ta O O", "tags": "1000110001011011010110111001100111110001110011100010011110000100000001001121121222111222111222112121122121211221121121122122122221122211211222111111111111111111111", "positions_angstrom": [[1.138, 3.735, 9.752], [8.499, 0.38, 6.383], [6.005, 5.307, 7.975], [9.253, 5.872, 6.918], [7.593, 3.233, 14.252], [6.851, 3.459, 9.972], [2.183, 1.842, 8.164], [8.112, 10.235, 7.826], [0.698, 2.908, 6.244], [6.08, 9.08, 9.253], [9.8, 2.844, 7.091], [9.505, 5.789, 10.611], [0.974, 2.181, 9.264], [5.594, 0.103, 7.357], [9.626, -0.208, 16.722], [6.948, 1.373, 12.128], [1.512, 9.627, 7.832], [6.19, 8.177, 10.566], [10.091, 1.973, 8.427], [9.048, 7.126, 9.79], [4.392, 4.127, 9.715], [7.318, 10.379, 5.371], [6.993, 0.994, 9.587], [1.825, 4.584, 10.949], [6.002, 9.154, 11.87], [7.854, 5.862, 6.086], [1.434, 7.113, 6.069], [9.577, 10.216, 12.036], [2.862, 8.347, 9.79], [1.994, 0.681, 5.803], [9.397, 4.352, 7.457], [10.385, 8.789, 11.732], [10.4, 1.123, 12.025], [9.136, 3.394, 13.711], [9.983, 7.433, 12.597], [5.035, 7.047, 10.485], [5.011, 2.874, 6.168], [5.503, 6.865, 5.868], [4.252, 7.87, 5.876], [7.61, 7.439, 10.463], [1.385, 9.182, 12.023], [0.732, 1.307, 10.62], [9.069, 6.907, 8.182], [4.816, 9.271, 5.16], [10.049, 8.347, 10.188], [2.59, 5.882, 10.392], [4.336, 3.424, 11.174], [2.5, 8.381, 8.224], [2.096, 2.129, 6.559], [8.59, 2.023, 6.361], [3.44, 7.202, 10.798], [5.71, 4.23, 5.587], [5.738, 3.947, 8.852], [9.972, 5.859, 12.175], [4.907, 1.912, 10.902], [6.576, 2.009, 10.706], [0.903, 5.089, 12.17], [1.685, 7.072, 7.688], [0.053, 6.23, 5.95], [9.991, 10.393, 6.077], [1.025, 9.971, 6.302], [2.83, 3.514, 11.689], [6.66, 10.376, 8.539], [6.28, 5.552, 6.374], [3.852, 8.416, 7.343], [5.303, 1.534, 5.286], [3.381, 3.003, 6.134], [5.571, 2.79, 7.713], [1.128, 8.597, 5.474], [9.491, 2.406, 12.438], [5.718, 0.02, 5.734], [2.946, 6.941, 5.383], [2.592, 4.609, 16.778], [8.54, 8.598, 16.98], [6.467, 8.617, 20.841], [5.618, 7.725, 15.203], [10.139, 5.017, 16.801], [6.464, 3.37, 20.842], [3.373, -0.191, 16.648], [8.217, 3.044, 22.653], [8.217, 8.295, 22.654], [4.715, 4.484, 21.136], [3.154, 7.6, 15.47], [1.177, 9.844, 18.919], [10.066, 0.701, 18.349], [9.966, 8.618, 20.837], [1.223, 0.602, 22.6], [8.215, 9.733, 21.127], [0.796, 3.45, 16.77], [2.929, 0.598, 18.494], [4.279, 1.276, 15.49], [9.969, 0.643, 20.646], [4.717, 0.602, 22.6], [2.963, 3.371, 20.843], [5.124, 10.207, 14.493], [4.805, 3.347, 15.77], [4.717, 9.732, 21.128], [4.676, 9.947, 18.985], [1.214, 3.042, 22.661], [5.837, 1.253, 16.711], [2.377, 2.532, 15.237], [6.466, 5.894, 20.651], [2.965, 7.148, 22.232], [8.296, 4.621, 19.038], [2.965, 1.895, 22.228], [4.19, 6.782, 14.082], [9.966, 1.897, 22.228], [1.354, 1.717, 17.856], [4.479, 8.49, 16.673], [1.211, 8.295, 22.655], [1.216, 4.482, 21.135], [9.886, 5.966, 18.461], [8.095, 7.142, 18.413], [2.968, 0.648, 20.64], [6.543, 9.193, 17.184], [3.017, 5.796, 18.414], [4.712, 3.042, 22.656], [5.593, 3.185, 17.65], [6.498, 6.017, 18.525], [9.969, 3.367, 20.842], [8.209, 0.605, 22.598], [1.194, 4.911, 18.98], [1.222, 5.854, 22.604], [1.215, 9.734, 21.127], [3.812, 4.843, 14.26], [2.97, 5.898, 20.648], [2.964, 8.622, 20.846], [9.965, 5.894, 20.651], [8.218, 5.854, 22.606], [9.62, 2.609, 17.782], [6.466, 0.272, 18.422], [6.464, 0.644, 20.642], [4.717, 8.291, 22.654], [6.467, 7.146, 22.232], [1.141, 1.084, 13.151], [8.31, -0.42, 18.979], [9.966, 7.15, 22.23], [4.784, 4.634, 19.0], [10.378, 7.796, 17.777], [6.464, 1.896, 22.226], [8.218, 4.484, 21.133], [4.716, 5.851, 22.61], [8.225, 7.502, 15.46], [3.967, 2.188, 18.244], [8.356, 3.238, 18.314], [6.634, 4.779, 17.039], [5.771, 3.931, 14.032], [1.216, 2.191, 14.256], [3.418, 7.407, 12.392], [6.31, 5.735, 14.103], [1.195, 8.438, 18.146], [6.938, 6.968, 14.92], [5.397, 4.136, 12.183], [3.283, 3.988, 15.478], [4.849, 6.953, 17.937], [7.176, 2.273, 18.507], [3.564, 0.12, 12.305], [2.472, 7.642, 18.11], [2.101, -0.116, 12.502], [9.134, 4.942, 13.213], [5.322, 0.282, 12.724], [4.942, 2.07, 13.692], [10.41, 3.01, 14.753]]}, "run_times": ["melt and quench of 2 cells with the learned potential PET-MAD, 64 runs (163 atoms): 3,108 to 7,064 s each on 4 vCPUs (AMD EPYC).", "r²SCAN relaxation, 128 runs (163 atoms): 104 to 1,560 s each on 16 vCPUs (AMD EPYC, Intel Xeon).", "HSE06 single point, 4 runs (163 atoms): 369 to 661 s each on 16 vCPUs (AMD EPYC, Intel Xeon)."]}